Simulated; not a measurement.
{"formula": "TiPt9Ga2", "space_group": "P4/mmm", "property": "plasma frequency and Fermi velocity", "method": {"name": "r²SCAN", "program": "The DFT code and BoltzTraP2 26.3.1", "known_error": "In our tests on 28 metals, its plasma frequencies missed the measured ones by 13% in the median and were mostly too high, most of all in the magnets Fe and FeSn, at 1.7 and 2.6 times the measured."}, "notes": ["BoltzTraP2 interpolated the bands from 300 irreducible k-points. The sums over the Fermi surface are at 300 K, without spin–orbit coupling. The plasma frequency is Drude's, unscreened. All electrons are taken to have one mean free path λ, which isn't calculated. Correlations that make electrons heavier are left out."], "structure": {"cell": {"a": 3.914, "c": 11.726}, "sites": [["Ti", "1a", 0, 0, 0], ["Pt", "1c", 0.5, 0.5, 0], ["Pt", "2e", 0, 0.5, 0.5], ["Pt", "2h", 0.5, 0.5, 0.3321], ["Pt", "4i", 0, 0.5, 0.1636], ["Ga", "2g", 0, 0, 0.3373]], "relaxed_in": "r²SCAN", "starting_structure": "a calculated one from the Alexandria database"}, "values": {"plasma_frequency_eV": 3.61, "rms_fermi_velocity_1e5_m_per_s": 3.58, "resistivity_times_mean_free_path_1e-16_ohm_m2": 14.7, "lowest_plasma_frequency_eV": 3.6, "highest_plasma_frequency_eV": 3.62, "resistivity_times_mean_free_path_along_best_axis_1e-16_ohm_m2": 14.5, "resistivity_times_mean_free_path_along_worst_axis_1e-16_ohm_m2": 15.2}, "ground_state": {"method": "r²SCAN", "program": "dft", "energy_above_hull_meV_per_atom": 1, "magnetic_order": "none"}, "notes_on_the_results": {"notes": ["The plasma frequency is 3.62 eV in the ab plane and 3.60 along c, with a root mean square of 3.61. On their own k-mesh, these sums have 0.58 states per eV and atom at the Fermi level.", "The resistivity times λ is 14.5 × 10⁻¹⁶ Ω m² in the ab plane and 15.2 along c, with a harmonic mean of 14.7."]}, "run_times": {"this_property": ["r²SCAN single point with band energies (12 atoms, 256 k-points, bands at 56 k-points): 20 s on 4 vCPUs (AMD EPYC).", "r²SCAN single point with band energies, 4 runs (12 atoms, 256 k-points): from 11 s (bands at 126 k-points) to 24 s (bands at 320 k-points) on 16 vCPUs (AMD EPYC), summing to 74 s.", "BoltzTraP2, band interpolation and Boltzmann transport, 3 runs (12 atoms, 9 bands): from 5 s (56 irreducible k-points) to 5 s (300 irreducible k-points) on 4 vCPUs (AMD EPYC), summing to 15 s.", "Together these used 22 vCPU-minutes."]}}